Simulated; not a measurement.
{"formula": "ZrRu3B2", "space_group": "P6/mmm", "property": "Mössbauer parameters", "of": {"nucleus": "99Ru"}, "method": {"name": "r²SCAN", "program": "dft", "known_error": "These runs use the DFT code's usual PAW data, as the ground state did."}, "notes": ["The parameters are for atoms at rest. Velocities are for the γ ray of 89.4 keV. The coupling is eQVzz, for the excited level's tabulated quadrupole moment Q of +231 mb (Stone, IAEA, INDC(NDS)-0833, 2021).", "The hyperfine field rests on the calculated magnetic order, leaves out its orbital and dipolar parts, which can be as large, and isn't given as a value. In our tests on two oxides, with parallel spins, it was 0.9 and 2.9 times the measured one.", "The isomer shift is against Ru metal, from the density at the nucleus by a straight line that is fitted to the measured shifts of 11 sites. Four of those are complex ions, which we calculated in salts of our own choice. We haven't compared this nucleus's calculated couplings with measured ones.", "The gradients are those of the magnetic state, whose order, uneven filling of the orbitals or slight distortion can give a site a gradient or an asymmetry that the structure's symmetry forbids."], "caution": "The crystal's structure or ground state is in some doubt; see the notes after the results.", "values": {"sites": {"Ru": {"isomer_shift_mm_per_s": -0.16, "quadrupole_coupling_mm_per_s": -0.55, "Vzz_1e21_V_per_m2": -7.04, "asymmetry": 0.58, "Vzz_axis": "at right angles to c", "contact_hyperfine_field_T": null}}}, "structure": {"cell": {"a": 5.415, "c": 2.969}, "sites": [["Zr", "1a", 0, 0, 0], ["Ru", "3g", 0.5, 0, 0.5], ["B", "2c", "1/3", "2/3", 0]], "relaxed_in": "r²SCAN", "starting_structure": "a calculated one from the Alexandria database"}, "ground_state": {"method": "r²SCAN", "program": "dft", "energy_above_hull_meV_per_atom": 51, "magnetic_order": "antiferromagnetic", "kind_of_order_is_decided_in_this_method": false}, "notes_on_the_results": {"notes": ["At Ru the calculation gives a contact hyperfine field of size 0.0 to 0.5 T.", "By Löwdin's projections in the DFT code, Ru's d orbitals hold 7.24 electrons, and dxy + dx²−y² − (dxz + dyz)/2 − dz² is +0.22, with z along the axis of Vzz. These counts move charge from anions to cations, so they compare only between sites with like neighbours, and to about 0.03 electron. A positive imbalance makes Vzz more positive, but uneven p orbitals, which aren't counted, often outweigh it.", "The remaining notes are on the crystal's structure and ground state.", "The magnetic order is undecided, since the lowest states are too close to rank with confidence. DFT often gives a metal weak moments that the real one lacks, so this one's may not be real."]}, "run_times": {"this_property": ["r²SCAN single point with electric field gradients (12 atoms, 1,200 k-points, spin-polarised): 98 s on 16 vCPUs (Intel Xeon).", "r²SCAN single point with electric field gradients on a coarser k-mesh as a check (12 atoms, 576 k-points, spin-polarised): 85 s on 4 vCPUs (Intel Xeon).", "r²SCAN single point (12 atoms, 850 k-points, spin-polarised): 33 s on 16 vCPUs (AMD EPYC).", "Together these used 41 vCPU-minutes."]}}